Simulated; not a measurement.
{"formula": "NiRuSb4", "space_group": "P2/m", "property": "magnetic ground state among collinear orders", "method": {"name": "r²SCAN", "program": "dft", "known_error": "On metals with no moment on V to Ni or in an f shell in our tests, it told rightly whether a magnet has a net moment or is an antiferromagnet in 4 of 7, gave moments to 7 of 18 that have no magnetic order, and made weak magnets' moments several times too large. Its competing phases and elements may have used any of our builds. Put on one zero, their energies agreed within 0.13 meV per atom in nine of ten, but about one magnetic run in fifty ended in another state."}, "notes": ["The moments are spins alone, and a site's is that within a sphere whose radius is about 0.4 of its atom's shortest bond.", "The values with spin–orbit coupling rest on a further run, with no atom moved and the spins started along c. All the others leave it out.", "The magnetic orders were compared without spin–orbit coupling, which is strong on Ru, and can change which is lowest.", "r²SCAN can give a metal moments that are too large, or that the real one lacks, and can choose the wrong order."], "caution": "Some of these results are doubtful; see the notes after them.", "values": {"magnetic_order": "antiferromagnetic", "kind_of_order_is_decided_in_this_method": false, "net_moment_μB_per_formula_unit": 0.0, "site_moments_μB": {"Ru": [0.41, -0.41]}, "with_spin_orbit": {"sizes_of_spin_moments_μB": {"Ru": 0.4}}, "without_it_on_the_same_k_points": {"sizes_of_spin_moments_μB": {"Ru": 0.41}}, "list_of_orders": [{"order": "the ground state's order (spins opposed in all of the Ru–Ru pairs at 5.70 Å and none at 6.53 Å)", "energy_meV_per_magnetic_atom": -1.1}, {"order": "spins opposed in none of the Ru–Ru pairs at 5.70 Å and all at 6.53 Å", "energy_meV_per_magnetic_atom": -1.1}, {"order": "spins opposed in none of the Ru–Ru pairs at 5.70 Å and half at 6.53 Å", "energy_meV_per_magnetic_atom": -0.7}, {"order": "spins opposed in half of the Ru–Ru pairs at 5.70 Å and all at 6.53 Å", "energy_meV_per_magnetic_atom": -0.6}, {"order": "parallel spins", "energy_meV_per_magnetic_atom": 0}]}, "structure": {"cell": {"a": 5.707, "b": 3.45, "c": 6.533, "beta": 90.18}, "sites": [["Ni", "1a", 0, 0, 0], ["Ru", "1h", 0.5, 0.5, 0.5], ["Sb", "2m", 0.1895, 0, 0.6432], ["Sb", "2n", 0.2996, 0.5, 0.1365]], "relaxed_in": "r²SCAN", "starting_structure": "a calculated one from the Open Quantum Materials Database"}, "ground_state": {"method": "r²SCAN", "program": "dft", "energy_above_hull_meV_per_atom": 34}, "notes_on_the_results": {"notes": ["By their coarse meshes of k-points, the list's energies can be several meV off.", "The magnetic order is undecided, since the lowest states are too close to rank with confidence. One of them has a net moment of 0.5 μB per formula unit, and the values are for another. Spins are parallel out to 3.45 Å, and opposed in all of the Ru–Ru pairs at 5.71 Å and in none at 6.53 Å. The spins form alternating (100) layers, 5.7 Å apart.", "This is the lowest state found from 14 collinear starts. The list's distances and energies, per Ru, are from rougher runs with fewer k-points, on the structure relaxed from parallel spins. With the two compared states relaxed and with the full k-points, this state lies 0.4 meV per Ru below parallel spins. The list leaves out further states, from +1.5 up."]}}